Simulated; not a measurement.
{"formula": "AgAl5Se8", "space_group": "P-42m", "property": "orbital make-up of the electronic states", "method": {"name": "r²SCAN+rVV10, with Löwdin's projections of the states", "program": "our DFT code", "known_error": "In our tests on 61 crystals, our DFT code and VASP agreed within 0.05 eV on a centre and 1 point on a share nine times in ten, but another choice of orbitals often changes a share by 10 to 60% of itself, and typically moves a centre by 0.1 eV, or by 0.3 for an early metal's d and 0.7 for a metal's p."}, "notes": ["Our DFT code projects the states on free atoms' orbitals, made orthogonal by Löwdin's method, and our own script averages over energy, so counts and shares are approximate.", "A shell's centre is the mean energy of the middle 80% of its filled states, over all its element's atoms, and its marks are the means around their 10% and 90% points. Its count includes its share of the bonds, so a formally empty shell has one too.", "Energies are from the valence-band top, and states are counted down to −12 eV, or −17 for Al 3p and Se 4p. A shell may have gaps between its marks, so its centre is a mean and needn't be a level. Weight in a distant band can pull a mark far out, and the centre too.", "The shares of the highest filled and the lowest empty state are means over any states that are degenerate with them. Those within 0.3 eV can differ, since a flatter band nearby can outweigh that state.", "These states are calculated without spin–orbit coupling, which would split Se 4p.", "The remaining notes are on the crystal's structure and ground state.", "r²SCAN+rVV10 puts Cu's and Ag's filled d levels too high, so such a compound's gap is typically 0.6 to 1.1 eV too narrow, and can close."], "caution": "Some of these results are doubtful; see the notes after them.", "structure": {"cell": {"a": 5.447, "c": 11.552}, "sites": [["Ag", "1a", 0, 0, 0], ["Al", "1b", 0.5, 0.5, 0.5], ["Al", "4m", 0, 0.5, 0.2562], ["Se", "4n", 0.2362, 0.2362, 0.3885], ["Se", "4n", 0.2689, 0.2689, 0.8611]], "relaxed_in": "r²SCAN+rVV10", "starting_structure": "a calculated one, made by putting other elements into a structure from the Materials Project or the Crystallography Open Database and relaxing it with the learned potential PET-OMat"}, "values": {"filled_shells": {"Ag 4d": {"electrons_per_atom": 9.8, "centre_eV": -3.17, "lower_mark_eV": -4.2, "upper_mark_eV": -1.3}, "Al 3p": {"electrons_per_atom": 1.6, "centre_eV": null, "lower_mark_eV": null, "upper_mark_eV": -2.4}, "Se 4p": {"electrons_per_atom": 4.6, "centre_eV": -3.27, "lower_mark_eV": -5.9, "upper_mark_eV": -1.2}}, "shares_within_0.3_eV_of_the_valence_band_top_percent": {"Se 4p": 80, "Ag 4d": 14, "Al 3p": 3, "the rest": 3}, "shares_within_0.3_eV_of_the_conduction_band_bottom_percent": {"Al 3p": 49, "Se 4p": 9, "the rest": 42}, "shares_of_the_highest_filled_state_percent": {"Se 4p": 83, "Ag 4d": 13, "Al 3p": 1, "the rest": 3}, "shares_of_the_lowest_empty_state_percent": {"Se 4p": 17, "Ag 4d": 1, "Al 3p": 1, "the rest": 82}}, "ground_state": {"method": "r²SCAN+rVV10", "program": "our DFT code", "energy_above_hull_meV_per_atom": 14, "magnetic_order": "none"}, "notes_on_the_results": {"notes": ["Part of Al 3p lies far down, among the s bands, which pull its lower mark down to −13.8 eV, and can pull its centre too, which comes out at −6.45 eV, so neither is given as a value.", "The rest of the states lies in shells that aren't named, such as most elements' outer s, or in no orbital, as between the atoms. At the conduction-band bottom it is so large that the named shells are a poor description. Most metals' empty p shells aren't projected on, so their neighbours' counts and shares take in part of that weight."]}, "run_times": {"this_property": ["Our DFT code, r²SCAN+rVV10 single point with density of states (14 atoms, 75 k-points, 500-point k-mesh for the density of states): 22 s on 16 vCPUs (AMD EPYC)."]}}